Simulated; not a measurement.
{"property": "adsorption energy", "adsorbate": "CH4", "adsorbate_name": "methane", "adsorbate_formula": "CH4", "surface": "a free sheet of graphene", "series": ["Adsorption of the hydrides of C, N, O and F on a free sheet of graphene, changing the element", "Adsorption of the fluoromethanes on a free sheet of graphene, changing the number of F", "Adsorption of compounds of C on a free sheet of graphene, changing the ligands", "Adsorption of the compounds MH4 on a free sheet of graphene, changing the central atom M", "Adsorption of CH4 on layered materials, changing the material"], "definition": "The energy of the slab with one adsorbate, less those of the relaxed clean slab and the free adsorbate, so that a negative one means binding. It has no zero-point, thermal or spin–orbit term.", "method": "Plane-wave PAW DFT, with a dipole correction and Gaussian smearing of 0.2 eV, extrapolated to none. r²SCAN+rVV10 relaxed the slabs at a cutoff of 570 eV with a shifted 3×3 mesh. rev-vdW-DF2 and RPBE-D3 are self-consistent single points on those structures, at 510 eV. D3 is the dftd3 library's, with zero damping for RPBE. The free adsorbate is in a box, at Γ with 0.01 eV of smearing. The DFT code's cutoffs are the middle of a smooth edge, and its single points have its search for lower electronic states. The slab's runs have no spin.", "slab": "The sheet has the bulk crystal's lattice, and one atom is held so that it can't drift. Its cell has 50 C, and one adsorbate on one side, which is 0.77 per nm².", "search": "The learned potential PET-MAD with D3 and another learned potential proposed poses from 208 starts and 48 further moves. DFT took a few steps in 5 trials, and went on to relax 3. The search was for the whole molecule, and didn't look for its reactions, whose products may lie much lower. Starts were put in contact, so a barrier may lie between the gas and a structure here.", "known_errors": "Against 9 measured energies of hydrocarbons, N₂ and CO on graphite or graphene, r²SCAN+rVV10 passed our check. It missed them by 0.01 eV on average (3% of their mean), and changes between like cases by 0.02 eV (7%). The other methods' errors in the energies were 6% in rev-vdW-DF2 and 6% in RPBE-D3. In 76 adsorptions of molecules on silicon and, less often, its oxide and nitride, mostly weak ones, the mean differences from our values corrected to CCSD(T) were 8% (0.05 eV) for r²SCAN+rVV10, 10% for rev-vdW-DF2, 12% for ωB97M-V, 15% for RPBE-D3 and 17% for HSE06-D3. In 70 random cases, two searches that were at least as thorough as this one differed by over 0.05 eV in five (by up to 1.2 eV, or about 50%), and in a sixth only one of them found a minimum with the molecule whole. So a lower structure is missed in a few per cent or more. In 25 cases, 1.3 to 2 times the area moved the energy by 0.02 eV on average (1%), and 0.19 at most. In 27 cases on nine crystalline faces, a slab half as thick again moved it by 0.01 eV on average (1%) and 0.08 at most, but on rutile TiO₂(110) the thickness moved it by up to 0.3 eV (12%).", "adsorption_energy_eV": {"r²SCAN+rVV10": -0.13, "rev-vdW-DF2": -0.13, "RPBE-D3": -0.14}, "agreement": "The 3 functionals agree on the sign. They span 0.01 eV, or 8% of r²SCAN+rVV10's value.", "in_r²SCAN+rVV10": {"geometry": {"about": "A bond here is a distance within 0.4 Å of the sum of two covalent radii, or 0.3 Å with H.", "binding": "No atom of it is within bonding distance of the surface, and it has no ordinary hydrogen bond.", "pair_that_comes_nearest_to_a_bond_ang": {"adsorbate C to surface C": 3.34}, "height_of_its_lowest_C_over_the_outermost_C_ang": 3.32, "its_most_changed_bonds_free_and_adsorbed_ang": {"C–H": [[1.087, 1.089], [1.087, 1.089], [1.088, 1.089], [1.088, 1.088]]}, "largest_move_in_the_slab_but_for_H_ang": {"C": 0.02}, "shortest_distance_to_its_periodic_images_ang": 10.51}, "parts_of_the_energy_eV": {"straining_the_slab": 0.0, "straining_the_adsorbate": 0.0, "joining_the_two_in_those_shapes": -0.13}, "rVV10's_term_within_the_whole_eV": -0.08, "bader_charges_e": {"net_on_the_adsorbate's_atoms": 0.0}, "dipole_of_the_free_adsorbate_debye": 0.0, "work_function_clean_and_covered_eV": [4.27, 4.27], "vibrations": {"about": "Harmonic and unscaled. The slab is fixed. Modes against the surface are rough, and those under 100 cm⁻¹ aren't listed.", "free_per_cm": [3151, 3149, 3149, 3031, 1561, 1561, 1326, 1325, 1325], "adsorbed_per_cm": [3144, 3137, 3136, 3020, 1554, 1554, 1322, 1322, 1321, 141, 137], "change_of_zero_point_energy_on_adsorption_eV": 0.02}, "structure": {"about": "In Å, from the slab's nearest atom, with z along the outward normal.", "cell_ang": [[12.274, 0.0, 0.0], [-6.137, 10.629, 0.0], [0.0, 0.0, 17.0]], "adsorbate": ["C 0.06 0.06 3.34", "H 0.88 0.66 2.95", "H -0.89 0.46 2.98", "H 0.08 0.09 4.43", "H 0.16 -0.97 3.00"], "nearest_atoms_of_the_slab": ["C 0.00 0.00 0.00", "C 0.00 1.42 0.00", "C 1.23 -0.71 0.01", "C -1.23 -0.71 0.01", "C 1.23 2.13 0.01", "C 1.23 -2.13 0.02", "C -2.46 0.00 0.01", "C 2.45 0.00 0.01", "C 2.45 1.42 0.02", "C -1.23 2.13 0.01", "C -2.46 1.42 0.02", "C -1.23 -2.13 0.02", "C 0.00 -2.83 0.02"]}}, "orbital_levels_from_the_vacuum_eV": {"about": "An empty level within 1.2 eV of the vacuum is left out.", "r²SCAN+rVV10": {"free_adsorbate": {"highest_filled": -9.78}}}, "runs_below": "They are those on the slab with its adsorbate, and any that ran out of memory. The references' had like inputs, and are left out with their warnings. The first steps were stopped after six on purpose, which the DFT code can call a failure.", "run_times": ["relaxations with a learned potential, and not DFT (55 atoms): 14 s on one shared H100.", "search for poses with the learned potential PET-MAD-S 1.6.0 and D3 (55 atoms): 779 s on 16 vCPUs (AMD EPYC).", "r²SCAN+rVV10 first steps from several poses in the DFT code, 2 runs (55 atoms): 85 to 381 s each on 8 vCPUs (AMD EPYC).", "r²SCAN+rVV10 relaxation, 3 runs (55 atoms): 27 to 212 s each on 8 vCPUs (AMD EPYC).", "r²SCAN+rVV10 forces at displaced structures, for vibrations, in the DFT code (55 atoms): 791 s on 8 vCPUs (AMD EPYC).", "r²SCAN+rVV10 single point, 2 runs (55 atoms): 33 to 91 s each on 8 vCPUs (AMD EPYC).", "rev-vdW-DF2 and RPBE single points (55 atoms): 43 s on 8 vCPUs (AMD EPYC)."]}